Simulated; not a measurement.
{"formula": "Nb4O5", "space_group": "P4_2/nmc", "property": "Raman spectrum", "method": {"name": "harmonic modes at Γ, from force constants by displacements in r²SCAN", "program": "The DFT code, with our own scripts for the modes and their symmetries", "known_error": "In our tests on 11 magnets with a gap, ten of them with a U, half of 62 measured Raman lines were met within 1.2%, and nine in ten within 3.8%."}, "notes": ["The magnetic order has less symmetry than the atoms, and the modes are averaged over its domains, so any splitting that it causes is left out.", "Scattering by magnons is left out.", "The remaining notes are on the crystal's structure and ground state.", "r²SCAN can choose the wrong magnetic order, or give one to a crystal that really has none."], "caution": "The crystal's structure or ground state is in some doubt; see the notes after the results.", "values": {"lines_allowed_by_symmetry": 17, "strongest_line_cm-1": null, "strongest_line_percent_of_area": null, "strongest_line_efficiency_1e-9_per_cm_per_sr": null, "total_efficiency_1e-9_per_cm_per_sr": null, "lines": [{"frequency_cm-1": 175, "symmetry": "B1g", "kinetic_energy_and_motion": "Nb 94%"}, {"frequency_cm-1": 181, "symmetry": "Eg", "kinetic_energy_and_motion": "Nb 98%"}, {"frequency_cm-1": 197, "symmetry": "A1g", "kinetic_energy_and_motion": "Nb 99%"}, {"frequency_cm-1": 208, "symmetry": "Eg", "kinetic_energy_and_motion": "Nb 98%"}, {"frequency_cm-1": 224, "symmetry": "B1g", "kinetic_energy_and_motion": "Nb 89%"}, {"frequency_cm-1": 271, "symmetry": "Eg", "kinetic_energy_and_motion": "Nb 91%"}, {"frequency_cm-1": 301, "symmetry": "B1g", "kinetic_energy_and_motion": "O 89%"}, {"frequency_cm-1": 333, "symmetry": "A1g", "kinetic_energy_and_motion": "Nb 99%"}, {"frequency_cm-1": 338, "symmetry": "B2g", "kinetic_energy_and_motion": "Nb 65%, O 35%"}, {"frequency_cm-1": 355, "symmetry": "Eg", "kinetic_energy_and_motion": "O 94%; stretches Nb–O"}, {"frequency_cm-1": 418, "symmetry": "B2g", "kinetic_energy_and_motion": "O 65%, Nb 35%"}, {"frequency_cm-1": 448, "symmetry": "Eg", "kinetic_energy_and_motion": "O 96%; stretches Nb–O"}, {"frequency_cm-1": 448, "symmetry": "A1g", "kinetic_energy_and_motion": "O 98%"}, {"frequency_cm-1": 451, "symmetry": "B1g", "kinetic_energy_and_motion": "O 95%; stretches Nb–O"}, {"frequency_cm-1": 485, "symmetry": "Eg", "kinetic_energy_and_motion": "O 98%; stretches Nb–O"}, {"frequency_cm-1": 657, "symmetry": "Eg", "kinetic_energy_and_motion": "O 98%; stretches Nb–O"}, {"frequency_cm-1": 672, "symmetry": "B1g", "kinetic_energy_and_motion": "O 99%; stretches Nb–O"}], "optical_modes_by_where_symmetry_allows_them": {"Raman": "3A1g + 5B1g + 2B2g + 7Eg", "infrared": "4A2u + 6Eu", "neither Raman nor infrared": "2A1u + 3A2g + 3B1u + 3B2u"}}, "structure": {"origin_choice": 2, "cell": {"a": 6.657, "c": 4.818}, "sites": [["Nb", "8g", 0.25, 0.046, 0.0456], ["O", "2a", 0.75, 0.25, 0.75], ["O", "8f", 0.5365, 0.4635, 0.25]], "relaxed_in": "r²SCAN", "starting_structure": "a measured one from the Crystallography Open Database"}, "ground_state": {"method": "r²SCAN", "program": "dft", "energy_above_hull_meV_per_atom": 14, "magnetic_order": "antiferromagnetic"}, "notes_on_the_results": {"notes": ["The lines' areas aren't calculated. The DFT code gives a magnet's only in a GGA, and in PBEsol without a U this one has no gap, or almost none.", "A separate calculation of its harmonic spectrum, by frozen waves, found no imaginary mode at its own wavevectors.", "The remaining notes are on the crystal's structure and ground state.", "In r²SCAN, a gap as narrow as this crystal's is often half the real one, or less."]}, "run_times": {"this_property": ["r²SCAN finite-difference Γ-point phonons with their ground state (36 atoms, 90 k-points, spin-polarised): 36 min on 16 vCPUs (AMD EPYC).", "PBEsol single point (36 atoms, 24 k-points, spin-polarised): 3 s on one H100 GPU.", "Together these used 9.6 vCPU-hours and 3 s of an H100."]}}